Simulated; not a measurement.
{"formula": "C3H9IN6O", "space_group": "P-1", "property": "orbital make-up of the electronic states", "method": {"name": "r²SCAN+rVV10, with Löwdin's projections of the states", "program": "our DFT code", "known_error": "In our tests on 61 crystals, our DFT code and VASP agreed within 0.05 eV on a centre and 1 point on a share nine times in ten, but another choice of orbitals often changes a share by 10 to 60% of itself, and typically moves a centre by 0.1 eV, or by 0.3 for an early metal's d and 0.7 for a metal's p."}, "notes": ["Our DFT code projects the states on free atoms' orbitals, made orthogonal by Löwdin's method, and our own script averages over energy, so counts and shares are approximate.", "A shell's centre is the mean energy of the middle 80% of its filled states, over all its element's atoms, and its marks are the means around their 10% and 90% points. Its count includes its share of the bonds, so a formally empty shell has one too.", "Energies are from the valence-band top, and states are counted down to −12 eV. A shell may have gaps between its marks, so its centre is a mean and needn't be a level. Weight in a distant band can pull a mark far out, and the centre too.", "The shares of the highest filled and the lowest empty state are means over any states that are degenerate with them. Those within 0.3 eV can differ, since a flatter band nearby can outweigh that state.", "The rest of the states lies in shells that aren't named, such as most elements' outer s, or in no orbital, as between the atoms.", "These states are calculated without spin–orbit coupling, which would split I 5p.", "The remaining notes are on the crystal's structure and ground state.", "In a crystal of molecules, the gap in r²SCAN+rVV10 was typically 35 to 45% narrower than by G₀W₀ in our tests.", "With spin–orbit coupling a gap in r²SCAN+rVV10 is usually too narrow, so it needn't be nearer the real one than the gap without."], "caution": "Some of these results are doubtful; see the notes after them.", "values": {"filled_shells": {"C 2p": {"electrons_per_atom": 1.8, "centre_eV": -6.93, "lower_mark_eV": -10.2, "upper_mark_eV": -4.5}, "H 1s": {"electrons_per_atom": 0.4, "centre_eV": -7.84, "lower_mark_eV": -9.8, "upper_mark_eV": -5.3}, "O 2p": {"electrons_per_atom": 5.0, "centre_eV": -4.58, "lower_mark_eV": -8.1, "upper_mark_eV": -2.2}, "N 2p": {"electrons_per_atom": 3.7, "centre_eV": -5.02, "lower_mark_eV": -9.5, "upper_mark_eV": -1.2}, "I 5p": {"electrons_per_atom": 5.7, "centre_eV": -0.34, "lower_mark_eV": -0.8, "upper_mark_eV": 0.0}}, "shares_within_0.3_eV_of_the_valence_band_top_percent": {"I 5p": 91, "N 2p": 5, "H 1s": 1, "O 2p": 1, "the rest": 1}, "shares_within_0.3_eV_of_the_conduction_band_bottom_percent": {"C 2p": 53, "N 2p": 38, "H 1s": 1, "the rest": 8}, "shares_of_the_highest_filled_state_percent": {"I 5p": 88, "N 2p": 8, "H 1s": 1, "O 2p": 1, "the rest": 1}, "shares_of_the_lowest_empty_state_percent": {"C 2p": 53, "N 2p": 36, "the rest": 10}}, "structure": {"cell": {"a": 6.355, "b": 6.655, "c": 11.077, "alpha": 106.44, "beta": 95.16, "gamma": 108.7}, "sites": [["C", "2i", 0.0403, 0.3305, 0.1328], ["C", "2i", 0.2021, 0.1038, 0.2057], ["C", "2i", 0.2941, 0.2072, 0.0331], ["H", "2i", 0.0266, 0.7628, 0.707], ["H", "2i", 0.1174, 0.4752, 0.917], ["H", "2i", 0.1362, 0.0158, 0.3641], ["H", "2i", 0.1832, 0.5451, 0.7801], ["H", "2i", 0.2228, 0.595, 0.5574], ["H", "2i", 0.2725, 0.8487, 0.5768], ["H", "2i", 0.3246, 0.9151, 0.2873], ["H", "2i", 0.3896, 0.2705, 0.8729], ["H", "2i", 0.5105, 0.1026, 0.9272], ["O", "2i", 0.1661, 0.7156, 0.5873], ["N", "2i", 0.0609, 0.2215, 0.2178], ["N", "2i", 0.0996, 0.5586, 0.8539], ["N", "2i", 0.1544, 0.3239, 0.0381], ["N", "2i", 0.2114, -0.0065, 0.2873], ["N", "2i", 0.3218, 0.0944, 0.1137], ["N", "2i", 0.414, 0.2014, 0.9411], ["I", "2i", 0.3995, 0.2897, 0.6314]], "relaxed_in": "r²SCAN+rVV10", "starting_structure": "a measured one from the Crystallography Open Database"}, "ground_state": {"method": "r²SCAN+rVV10", "program": "our DFT code", "energy_above_hull_meV_per_atom": 26, "magnetic_order": "none"}, "notes_on_the_results": {"notes": ["What a shell has below the lowest energy that is counted, as in the 2s bands of N, O and F, is left out, so its count can be short. That limit may run through a band here, so the marks and centres of C 2p may depend on it.", "The remaining notes are on the crystal's structure and ground state.", "Its volume ends 5% smaller than in the measured structure from which it began. The calculation leaves out thermal and zero-point expansion."]}, "run_times": {"this_property": ["Our DFT code, r²SCAN+rVV10 single point with density of states (40 atoms, 75 k-points, 600-point k-mesh for the density of states): 93 s on 16 vCPUs (AMD EPYC)."]}}